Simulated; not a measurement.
{"formula": "Y3RuIr2In2Sn", "space_group": "Amm2", "property": "electric field gradients and quadrupole couplings", "method": {"name": "r²SCAN", "program": "dft", "known_error": "These runs use's own PAW data, which differ from the ground state's."}, "notes": ["The gradients are for atoms at rest. Vzz is the tensor's principal value of largest size. A coupling is the size of eQVzz/h, for the isotope's tabulated quadrupole moment Q (Stone, IAEA, INDC(NDS)-0833, 2021). A site's number counts its element's sites in the structure's order.", "Spin–orbit coupling is left out, which can move the gradients at and beside Ir, In and Sn. In our tests it moved some heavy elements' by next to nothing, and Bi's in Bi₂Se₃ by over half.", "At Y1, Y2, Ru, In and Sn, a coarser mesh of k-points may change the gradient by up to a quarter, or by 0.04 × 10²¹ V/m² where it is small."], "structure": {"cell": {"a": 3.894, "b": 13.029, "c": 7.501}, "sites": [["Y", "2a", 0, 0, 0], ["Y", "4d", 0, 0.2035, 0.3853], ["Ru", "2a", 0, 0, 0.5781], ["Ir", "4e", 0.5, 0.1661, 0.0923], ["In", "4e", 0.5, 0.1277, 0.7192], ["Sn", "2b", 0.5, 0, 0.3328]], "relaxed_in": "r²SCAN", "starting_structure": "a calculated one from the Open Quantum Materials Database"}, "values": {"sites": {"Y1": {"Vzz_1e21_V_per_m2": 2.93, "asymmetry": 0.71}, "Y2": {"Vzz_1e21_V_per_m2": -2.93, "asymmetry": 0.7}, "Ru": {"Vzz_1e21_V_per_m2": 9.15, "asymmetry": 0.19, "isotope": "101Ru", "quadrupole_coupling_size_MHz": 102, "highest_NQR_line_MHz": 30.3}, "Ir": {"Vzz_1e21_V_per_m2": 30.0, "asymmetry": 0.28, "Vzz_axis": "along a", "isotope": "191Ir", "quadrupole_coupling_size_MHz": 592, "highest_NQR_line_MHz": 300}, "In": {"Vzz_1e21_V_per_m2": -3.4, "asymmetry": 0.19, "isotope": "115In", "quadrupole_coupling_size_MHz": 63.5, "highest_NQR_line_MHz": 10.6}, "Sn": {"Vzz_1e21_V_per_m2": 5.14, "asymmetry": 0.42}}}, "ground_state": {"method": "r²SCAN", "program": "dft", "energy_above_hull_meV_per_atom": 19, "magnetic_order": "none"}, "notes_on_the_results": {"notes": ["By Löwdin's projections in the DFT code, Ir's d orbitals hold 8.24 electrons, and dxy + dx²−y² − (dxz + dyz)/2 − dz² is −0.05, with z along the axis of Vzz. These counts move charge from anions to cations, so they compare only between sites with like neighbours, and to about 0.03 electron. A positive imbalance makes Vzz more positive, but uneven p orbitals, which aren't counted, often outweigh it.", "The gradient at Ir is less sure than the known error says."]}, "run_times": {"this_property": ["r²SCAN single point with electric field gradients (9 atoms, 2,112 k-points): 4.5 min on 4 vCPUs (Intel Xeon).", "r²SCAN single point with electric field gradients on a coarser k-mesh as a check (9 atoms, 1,040 k-points): 1.7 min on 4 vCPUs (Intel Xeon).", "r²SCAN single point (9 atoms, 480 k-points): 53 s on 4 vCPUs (AMD EPYC).", "Together these used 28 vCPU-minutes."]}}